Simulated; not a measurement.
{"formula": "KVOF3", "space_group": "C2/m", "property": "altermagnetism and spin splitting", "method": {"name": "r²SCAN+U (U = 1 eV on V)", "program": "dft", "known_error": "Its classing of a given order agreed with a second analysis for all 137 antiferromagnets in our tests, and r²SCAN overstated the largest splitting by 40% in the one metal that we set against photoemission (Yang et al., arXiv:2405.12575)."}, "notes": ["These values belong to the calculated collinear order, which may well not be the real one, and another order would have others.", "The remaining notes are on the crystal's structure and ground state.", "In our tests on five chlorides and bromides, the gap in r²SCAN with a U was up to 1.5 eV too narrow. We have tested no fluoride, whose gap may be several eV too narrow.", "r²SCAN+U can choose the wrong magnetic order, or give one to a crystal that really has none.", "A U can give moments to a compound with one d electron that really has none, as it does the metal SrVO₃, and VO₂, whose ions really pair."], "structure": {"cell": {"a": 13.553, "b": 7.533, "c": 7.187, "beta": 104.49}, "sites": [["K", "4i", 0.11, 0, 0.2639], ["K", "4i", 0.3538, 0, 0.6419], ["V", "8j", 0.1446, 0.254, 0.817], ["O", "8j", 0.0248, 0.2882, 0.7767], ["F", "4i", 0.1401, 0, 0.8805], ["F", "4i", 0.3126, 0, 0.2283], ["F", "8j", 0.1671, 0.1977, 0.5777], ["F", "8j", 0.1895, 0.287, 0.095]], "relaxed_in": "r²SCAN+U (U = 1 eV on V)", "starting_structure": "a calculated one from the Materials Project"}, "values": {"is_altermagnet": true, "largest_spin_moment_within_a_sphere_μB": 0.73, "wave_type": "d", "mean_splitting_in_the_top_1_eV_of_filled_states_eV": 0.002, "mean_splitting_in_the_bottom_1_eV_of_empty_states_eV": 0.005, "largest_splitting_in_those_filled_states_eV": 0.006, "is_clearly_below_other_sorts_of_order": false, "best_other_order_less_best_altermagnet_meV_per_magnetic_atom": 0.0}, "ground_state": {"method": "r²SCAN+U", "program": "dft", "energy_above_hull_meV_per_atom": 0, "magnetic_order": "antiferromagnetic"}, "notes_on_the_results": {"notes": ["In the calculated order, spins are parallel out to 3.37 Å, and opposed in all of the V–V pairs at 3.71 Å and in all at 3.83 Å. The real crystal's pattern can be another.", "It is an altermagnet, of d-wave type. No translation or inversion takes one spin's atoms to the other's, but a twofold rotation does. So the two spins' bands are split, with a sign that changes across two surfaces through Γ. Of the orders that were searched, the best that isn't an altermagnet lies within 0.5 meV per V of it, which is too close to rank. That compares the best order of each sort on the structure and k-points of the search's rougher runs, and so leaves out what each gains by relaxing. An order that alternates from cell to cell is no altermagnet. For each of the 5 distinct ways to double the cell, the one that is most like this order was also run, with no atom moved from this order's own relaxed structure. The lowest of those, which alternates across the (2 0 −1) planes, lies within 0.5 meV per V of it, which is too close to rank. The energy that is given for the best other order counts the lowest of the doubled cells too.", "The splittings leave out spin–orbit coupling, and are between each band and the same band of the other spin at its k-point. A mean splitting is over a mesh of 251 k-points that is skewed to keep off the planes where symmetry allows no splitting. The largest splitting found in the top 1 eV of the filled states is 0.006 eV, between −0.02 and −0.01 eV from the valence top, at a point near k = (0.34, 0.17, 0.31). Bands are paired in order of energy, which understates a splitting where they cross. Here k is in the reciprocal axes of the conventional cell."]}, "run_times": {"this_property": ["r²SCAN+U single point with band energies (24 atoms, 120 k-points, bands at 125 k-points, spin-polarised): 47 s on 16 vCPUs (AMD EPYC).", "r²SCAN+U single point, 6 runs (spin-polarised): from 18 s (24 atoms, 4×4×4 k-mesh) to 51 s (48 atoms, 32 k-points) on 16 vCPUs (AMD EPYC), summing to 3.0 min.", "Together these used 60 vCPU-minutes."]}}